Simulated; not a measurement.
{"formula": "MgSO3", "space_group": "P2_1/c", "property": "spin–orbit splittings at the band edges", "method": {"name": "r²SCAN with spin–orbit coupling", "program": "dft", "known_error": "In our tests on 11 semiconductors with no atom heavier than tellurium, r²SCAN's split-off energies were typically 5% under the measured ones (in Carrier and Wei, arXiv:cond-mat/0403409), while its gaps are usually too narrow, and its spin splittings have had only one test against measurement (Sakano et al., arXiv:1205.3005)."}, "notes": ["The bands, and so the gap, were made self-consistent with spin–orbit coupling, with no atom moved.", "The crystal has an inversion, which with time reversal keeps every level twofold, so no band's spins are split.", "Coordinates of k are in the reciprocal axes of the conventional cell.", "The remaining notes are on the crystal's structure and ground state.", "The gap in r²SCAN is typically 20 to 30% too narrow, by our tests."], "caution": "The crystal's structure or ground state is in some doubt; see the notes after the results.", "structure": {"cell": {"a": 5.277, "b": 11.955, "c": 8.05, "beta": 100.6}, "sites": [["Mg", "4e", 0.1046, 0.2458, 0.1597], ["Mg", "4e", 0.3396, 0.5779, 0.1162], ["S", "4e", 0.0761, 0.5182, 0.7426], ["S", "4e", 0.5076, 0.1764, -0.0053], ["O", "4e", 0.0428, 0.5996, 0.2595], ["O", "4e", 0.1078, 0.0805, 0.6597], ["O", "4e", 0.2547, 0.2395, 0.925], ["O", "4e", 0.3272, 0.5131, 0.8732], ["O", "4e", 0.2772, 0.7338, 0.9907], ["O", "4e", 0.4604, 0.161, 0.1766]], "relaxed_in": "r²SCAN", "starting_structure": "a calculated one from the Alexandria database"}, "values": {"r²SCAN_gap_without_the_coupling_eV": 5.34, "r²SCAN_gap_with_the_coupling_eV": 5.34, "valence_top_at": "Γ", "conduction_bottom_at": "near k = (0, 0.25, 0)", "valence_spin_splitting_meV": 0, "valence_spin_splitting_coefficient_α_eV_Å": 0, "conduction_spin_splitting_meV": 0, "conduction_spin_splitting_coefficient_α_eV_Å": 0}, "ground_state": {"method": "r²SCAN", "program": "dft", "energy_above_hull_meV_per_atom": 91, "magnetic_order": "none"}, "notes_on_the_results": {"notes": ["Without the coupling, neither edge is a threefold level that lies clear of the other bands, so no split-off energy is given.", "The remaining notes are on the crystal's structure and ground state.", "The crystal's relaxation moved far from the starting structure.", "Another structure of this formula, one from the Materials Project in space group R-3, lies 15 meV per atom below the crystal."]}, "run_times": {"this_property": ["r²SCAN+SOC single point with band energies (40 atoms, 24 k-points, with a search for the band edges over many further k-points): 38 s on 16 vCPUs (Intel Xeon)."]}}